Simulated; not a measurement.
{"formula": "Zr5Ni2Ir", "space_group": "I4/mcm", "property": "relaxed structure and formation energy", "method": {"name": "r²SCAN", "program": "dft", "known_error": "On alloys and other crystals with few anions or none in our tests, it missed measured formation enthalpies by 0.05 eV per atom and volumes by 1.5% on average. Its competing phases and elements may have used any of our builds. Put on one zero, their energies agreed within 0.13 meV per atom in nine of ten, but about one magnetic run in fifty ended in another state."}, "notes": ["A learned potential took the relaxation's first steps, and DFT finished it. No distortion of lower symmetry was looked for, except any that an order of spins or orbitals brings, so the crystal may be unstable against one.", "The values with spin–orbit coupling rest on a further run, with no atom moved. All the others leave it out.", "The hull is built from a list of measured and predicted phases of these elements, in the same method. Most of those were relaxed by a learned potential and then loosely by DFT, which in a few left the potential's cell as it was.", "In our tests the cohesive energies of 22 transition metals missed by 0.4 eV per atom on average, and a compound carries its elements' errors in proportion.", "The states at the Fermi level are averaged over about 0.1 eV.", "A label such as Zr1 counts that element's sites, in the structure's order.", "The formation energy is relative to ω-Zr (lower in r²SCAN than its usual form), ferromagnetic fcc Ni and fcc Ir.", "Our list of phases has no other structure of this formula, so none was compared."], "structure": {"cell": {"a": 6.542, "c": 13.947}, "sites": [["Zr", "4c", 0, 0, 0], ["Zr", "16l", 0.1707, 0.6707, 0.1496], ["Ni", "8h", 0.372, 0.872, 0], ["Ir", "4a", 0, 0, 0.25]], "relaxed_in": "r²SCAN", "before_relaxation": {"source": "a calculated one from the Alexandria database", "space_group": "I4/mcm", "cell": {"a": 6.595, "c": 13.926}, "sites": [["Zr", "4c", 0, 0, 0], ["Zr", "16l", 0.1696, 0.6696, 0.1498], ["Ni", "8h", 0.3719, 0.8719, 0], ["Ir", "4a", 0, 0, 0.25]]}}, "values": {"formation_energy_eV_per_atom": -0.482, "energy_above_hull_meV_per_atom": 33, "cohesive_energy_eV_per_atom": 6.09, "band_gap_eV": 0.0, "states_at_fermi_level_per_eV_per_atom": 1.06, "unenhanced_sommerfeld_coefficient_mJ_per_K2_per_mol_of_atoms": 2.5, "density_g_per_cm3": 8.52, "volume_Å3_per_atom": 18.66, "magnetic_order": "none", "formation_energy_with_spin_orbit_eV_per_atom": -0.486, "band_gap_with_spin_orbit_eV": 0.0, "states_at_fermi_level_with_spin_orbit_per_eV_per_atom": 1.05, "dimensions_of_bonding": 3, "is_polar": false, "nearest_neighbours_Å": {"Ni–Ni": 2.37, "Zr–Ni": 2.57, "Zr–Ir": 2.8}, "neighbours": {"Zr1": "4 Ni at 2.57 Å, 8 Zr at 3.20 Å and 2 Ir at 3.49 Å", "Zr2": "3 Ni (1 at 2.80 and 2 at 2.87 Å), 2 Ir at 2.80 Å and 10 Zr at 3.16 to 3.58 Å", "Ni": "1 Ni at 2.37 Å and 8 Zr (2 at 2.57, 2 at 2.80 and 4 at 2.87 Å)", "Ir": "10 Zr (8 at 2.80 and 2 at 3.49 Å)"}, "lowest_mixture_of_other_formulas": [{"formula": "Zr2Ir", "space_group": "Pnma", "share_of_atoms": 0.375, "formation_energy_eV_per_atom": -0.765, "structure_is_from": "Alexandria"}, {"formula": "Zr2Ni", "space_group": "I4/mcm", "share_of_atoms": 0.375, "formation_energy_eV_per_atom": -0.305, "structure_is_from": "the Materials Project"}, {"formula": "ZrNi", "space_group": "Cmcm", "share_of_atoms": 0.25, "formation_energy_eV_per_atom": -0.456, "structure_is_from": "the Materials Project"}], "energy_above_that_mixture_meV_per_atom": 33}, "notes_on_the_results": {"notes": ["No lower state came from starting with parallel or opposed spins. The first, coarse run had moments, which died in the relaxation."]}, "run_times": {"relaxation_and_ground_state": ["The learned potential PET-OMat, first guess at the structure, which DFT may not use (16 atoms): 7 s on 4 vCPUs (Intel Xeon).", "r²SCAN single point, 14 runs (16 atoms): from 10 s (147 k-points, light settings) to 1.7 min (147 k-points, spin-polarised, light settings) on 4 vCPUs, summing to 8.8 min.", "r²SCAN single point, 7 runs (spin-polarised, light settings): from 13 s (16 atoms, 147 k-points) to 1.8 min (32 atoms, 64 k-points) on 16 vCPUs, summing to 6.0 min.", "r²SCAN relaxation, 2 runs (16 atoms, 147 k-points, spin-polarised, 5 steps): 45 to 71 s each on 16 vCPUs (Intel Xeon).", "r²SCAN single point with band energies (16 atoms, 147 k-points, bands at 90 k-points): 15 s on 16 vCPUs (AMD EPYC).", "r²SCAN single point with density of states (16 atoms, 75 k-points, 600-point k-mesh for the density of states): 7 s on 16 vCPUs (AMD EPYC).", "r²SCAN+SOC single point with density of states (16 atoms, 75 k-points, 600-point k-mesh for the density of states): 53 s on 16 vCPUs (Intel Xeon).", "Together these used 3.1 vCPU-hours."]}}